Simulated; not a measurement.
{"conductor": "RuAl (CsCl type)", "boundary": "Σ5 (210)[001] symmetric tilt boundary", "disorientation_deg": 36.9, "guest": "Si in place of Al", "series": ["The resistance that guests add to the Σ5 (210)[001] symmetric tilt boundary of RuAl (CsCl type)", "The resistance that Si adds to conductors' grain boundaries"], "method": "Landauer transmission at zero bias between two semi-infinite perfect crystals, from plane-wave PAW DFT in our DFT code, in r²SCAN, PBEsol and LAK (the meta-GGA of Lebeda, Aschebrock and Kümmel), all on one structure. The junction's potential comes from a slab of 158 atoms, with about 15 Å or more of each crystal, k-points that span 38 Å or more, a Gaussian smearing of 0.1 eV and no search for lower electronic states. Each crystal's potential comes from a bulk run of its own. The plane waves fade out smoothly around 450 eV in r²SCAN, 360 eV in PBEsol and 570 eV in LAK. The conductance per area, G, is averaged over the electrons' energies at 300 K, with the atoms at rest, and is summed over 546 inequivalent k-points in r²SCAN, which the program refined. With G₁ and G₂ the perfect crystals' ballistic conductances, the specific resistance is 1/G − (1/G₁ + 1/G₂)/2, a formula that takes the arriving electrons' directions to be randomised. 1 fΩ m² is 10⁻¹⁵ Ω m². Those sizes and methods are of the cell with 2.51 guests per nm². The clean boundary has the same cutoffs, in its own repeat.", "structure_found_by": "The clean boundary is flat, ordered and at 0 K. 1,671 trials on interatomic potentials, ranked by the learned potential PET-MAD, proposed its forms, at the crystal's own composition. r²SCAN relaxed the best in a periodic bicrystal, whose boundaries are about 12 Å apart, and this is the lowest that ended soundly, or the simplest that ties with it. It was then set between two perfect crystals at r²SCAN's lattice, which were held at the offset of that bicrystal's grains, and r²SCAN relaxed the 24 Å between them again, in a slab with about 7 Å or more of each. At 0.84 guests per nm², a learned potential proposed the guest's sites, r²SCAN relaxed 7 of them, and the lowest sound one was taken. Each denser cell starts from that site in a smaller repeat, with no new search, so it needn't be the lowest form at its coverage, and whether it would form wasn't calculated. Every cell was relaxed as a bicrystal with guests at one of its two boundaries, whose grains could part and slide, and then between perfect crystals as the clean one was. The guests are an ordered array, and not a random one. The dilute guest had no moment over 0.1 μB, so no cell has spin.", "tests": "On 15 ordered grain boundaries in 11 conductors, 25 Å of each crystal in the slab changed the resistance by at most 0.5%. Relaxing a region about 10 Å thicker around each of those boundaries changed its resistance by at most 2%. As a second code, SIESTA with TBtrans repeated 200 of our smaller ordered boundaries in PBEsol, on the same structures and by the same formula. Of those, 95 had a guest, and 183 were drawn at random. It gave no result on 2 more. Our DFT code's whole resistance differed from SIESTA's by a median 1.3%, and by at most 20%. In seven null tests, in which the guest was the host's own atom in a shaken supercell, the resistance came within 1.5% of the clean boundary's, and our margin for a real change is twice that. Without the refined run, what the guests add in the main method moved by a median 0.2% of the clean boundary's resistance, and by at most 3%, in 51 cells of 19 cases. A null test at copper's coherent twin was then 3.6% off, so without that run the margin is 7% at a boundary that reflects under a tenth.", "lab_check": "We found no usable measurement of what a known amount of an impurity adds to a boundary's resistance. On elemental metals' clean boundaries this method missed its lab check, as in earlier studies, since real polycrystals resisted up to several times as much.", "the_dilute_site": {"about": "In r²SCAN, PBEsol and RPBE, on r²SCAN's structures, scaled to each method's lattice, at a fixed length and at 0 K. A negative energy favours the boundary over the guest's lowest such site in the bulk. In 20 tests, twice the area moved such an energy by about 0.04 eV on average (3 to 6% of the mean size), and by 0.2 eV at most. The lab check above isn't of these energies.", "sort": "in place of Al", "distance_from_the_boundary's_plane_A": 0.33, "segregation_energy_eV": {"r²SCAN": -0.39, "PBEsol": -0.33, "RPBE": -0.37}}, "by_coverage": [{"guests_per_nm2": 0.84, "guests'_spacing_along_their_rows_and_between_those_A": [8.9, 13.3], "doubts": ["Some of these results are doubtful; see the notes after them."], "results": {"r²SCAN": {"specific_resistance_fOhm_m2": 1.92, "conductance_per_fOhm_m2": 0.3752, "perfect_crystal's_ballistic_conductance_per_fOhm_m2": 1.34, "percent_of_channels_reflected": 71.9, "program's_estimate_of_the_k_sum's_error_in_the_conductance_percent": 0.9}, "PBEsol": {"specific_resistance_fOhm_m2": 1.8, "conductance_per_fOhm_m2": 0.3933, "perfect_crystal's_ballistic_conductance_per_fOhm_m2": 1.34, "percent_of_channels_reflected": 70.6, "program's_estimate_of_the_k_sum's_error_in_the_conductance_percent": 0.9}, "LAK": {"specific_resistance_fOhm_m2": 2.07, "conductance_per_fOhm_m2": 0.3544, "perfect_crystal's_ballistic_conductance_per_fOhm_m2": 1.33, "percent_of_channels_reflected": 73.3, "program's_estimate_of_the_k_sum's_error_in_the_conductance_percent": 0.8}}, "clean_boundary's_specific_resistance_fOhm_m2": {"r²SCAN": 1.81, "PBEsol": 1.7, "LAK": 1.95}, "added_resistance_fOhm_m2": {"r²SCAN": 0.11, "PBEsol": 0.1, "LAK": 0.12}, "added_as_percent_of_the_clean": {"r²SCAN": 6, "PBEsol": 6, "LAK": 6}, "agreement": "All 3 methods with a value have it raise the resistance, by 6%.", "in_r²SCAN": {"guest's_neighbours_within_1.25_times_its_shortest_bonds_A": {"Ru": [2.36, 2.36, 2.37, 2.37, 2.4, 2.4], "Al": [2.65, 2.71, 2.93]}, "widening_over_the_clean_boundary_A": -0.01, "grains'_slide_from_the_start_A": 0.01, "largest_change_in_a_distance_under_3.5_A_from_the_start_A": 0.02, "guest's_Bader_charge_e": "left out, as the program doubted its basins"}, "notes_on_the_results": {"doubts": ["In r²SCAN and PBEsol and LAK this cell or the clean one lacks the second, refined self-consistent run, so their difference is less sure.", "In the transmission's longer slab r²SCAN leaves a force of 0.16 eV/Å on a relaxed atom."]}}, {"guests_per_nm2": 2.51, "guests'_spacing_along_their_rows_and_between_those_A": [3.0, 13.4], "doubts": ["Some of these results are doubtful; see the notes after them."], "results": {"r²SCAN": {"specific_resistance_fOhm_m2": 2.07, "conductance_per_fOhm_m2": 0.3551, "perfect_crystal's_ballistic_conductance_per_fOhm_m2": 1.34, "percent_of_channels_reflected": 73.4, "program's_estimate_of_the_k_sum's_error_in_the_conductance_percent": 0.8}, "PBEsol": {"specific_resistance_fOhm_m2": 1.94, "conductance_per_fOhm_m2": 0.3728, "perfect_crystal's_ballistic_conductance_per_fOhm_m2": 1.34, "percent_of_channels_reflected": 72.2, "program's_estimate_of_the_k_sum's_error_in_the_conductance_percent": 0.8}, "LAK": {"specific_resistance_fOhm_m2": 2.24, "conductance_per_fOhm_m2": 0.3345, "perfect_crystal's_ballistic_conductance_per_fOhm_m2": 1.33, "percent_of_channels_reflected": 74.9, "program's_estimate_of_the_k_sum's_error_in_the_conductance_percent": 0.8}}, "clean_boundary's_specific_resistance_fOhm_m2": {"r²SCAN": 1.81, "PBEsol": 1.7, "LAK": 1.95}, "added_resistance_fOhm_m2": {"r²SCAN": 0.26, "PBEsol": 0.24, "LAK": 0.29}, "added_as_percent_of_the_clean": {"r²SCAN": 14, "PBEsol": 14, "LAK": 15}, "agreement": "All 3 methods with a value have it raise the resistance, by 14% to 15%.", "in_r²SCAN": {"guest's_neighbours_within_1.25_times_its_shortest_bonds_A": {"Ru": [2.33, 2.33, 2.35, 2.35, 2.38, 2.38], "Al": [2.65, 2.71]}, "widening_over_the_clean_boundary_A": -0.04, "grains'_slide_from_the_start_A": 0.03, "largest_change_in_a_distance_under_3.5_A_from_the_start_A": 0.07, "guest's_Bader_charge_e": "left out, as the program doubted its basins"}, "notes_on_the_results": {"doubts": ["In r²SCAN and PBEsol and LAK this cell or the clean one lacks the second, refined self-consistent run, so their difference is less sure.", "In the transmission's longer slab r²SCAN leaves a force of 0.16 eV/Å on a relaxed atom."]}}], "the_boundary": {"about": "In r²SCAN, for the clean boundary in the periodic bicrystal. A bond joins unlike atoms within 3.23 Å. An atom is disturbed if its neighbours lie, as a root mean square, over a tenth of the shortest bond from their places in either grain.", "lattice_constants_A": [2.983, 2.983, 2.983], "energy_J_m2": 1.198, "excess_volume_A3_per_A2": 0.22, "repeat's_area_A2": 39.8, "the_boundary's_plane_is": "no mirror or glide plane", "disturbed_atoms_per_nm2": 40.2, "net_bonds_missing_per_nm2": 15.1, "shortest_distances_A": {"bicrystal": {"Al–Al": 2.62, "Al–Ru": 2.42, "Ru–Ru": 2.56}, "bulk": {"Al–Al": 2.98, "Al–Ru": 2.58, "Ru–Ru": 2.98}}}, "structure_at_2.51_guests_per_nm2": {"guest's_place_among_the_atoms_between_counted_from_0": 36, "repeat_in_the_plane_A": [[2.983, 0.0, 0.0], [0.0, 13.3405, 0.0]], "lower_crystal": {"fills_the_heights_below_A": -0.252, "vectors_A": [[2.983, 0.0, 0.0], [0.0, 6.6703, 0.0], [0.0, -2.6681, 1.3341]], "atoms_A": [["Ru", 0.001, 11.817, 3.417], ["Al", 1.493, 11.15, 5.418]]}, "atoms_between_A": [["Al", 1.493, 8.484, 0.075], ["Al", 1.493, 1.809, 0.08], ["Ru", 0.001, 3.811, 0.74], ["Ru", 0.001, 10.485, 0.746], ["Al", 1.493, 5.817, 1.414], ["Al", 1.493, 12.478, 1.43], ["Ru", 0.001, 1.14, 2.08], ["Ru", 0.001, 7.825, 2.074], ["Al", 1.493, 3.152, 2.736], ["Al", 1.493, 9.826, 2.745], ["Ru", 0.001, 11.814, 3.45], ["Ru", 0.001, 5.156, 3.412], ["Al", 1.493, 0.479, 4.093], ["Al", 1.493, 7.172, 4.062], ["Ru", 0.001, 9.181, 4.751], ["Ru", 0.001, 2.489, 4.73], ["Al", 1.493, 11.136, 5.51], ["Al", 1.493, 4.49, 5.412], ["Ru", 0.001, 6.523, 6.049], ["Ru", 0.001, 13.146, 6.094], ["Al", 1.493, 1.826, 6.717], ["Al", 1.493, 8.513, 6.725], ["Ru", 0.001, 3.813, 7.413], ["Ru", 0.001, 10.43, 7.562], ["Al", 1.493, 5.831, 7.957], ["Al", 1.493, 12.472, 8.069], ["Ru", 0.001, 1.158, 8.723], ["Ru", 0.001, 7.791, 8.807], ["Al", 1.493, 3.088, 9.426], ["Al", 1.493, 9.723, 9.66], ["Ru", 0.001, 5.182, 9.93], ["Ru", 0.001, 11.845, 10.169], ["Al", 1.493, 0.573, 10.579], ["Ru", 1.493, 7.127, 10.784], ["Ru", 0.001, 2.488, 11.706], ["Al", 1.493, 4.554, 11.78], ["Si", 1.493, 11.284, 11.874], ["Ru", 0.001, 9.442, 12.078], ["Al", 1.493, 7.577, 13.156], ["Al", 1.493, 0.925, 13.139], ["Ru", 0.001, 12.173, 13.463], ["Ru", 0.001, 5.491, 13.51], ["Al", 1.493, 10.157, 14.272], ["Al", 1.493, 3.521, 14.291], ["Ru", 0.001, 1.555, 14.946], ["Ru", 0.001, 8.208, 14.991], ["Al", 1.493, 6.182, 15.599], ["Al", 1.493, 12.873, 15.599], ["Ru", 0.001, 10.898, 16.233], ["Ru", 0.001, 4.223, 16.257], ["Al", 1.493, 8.915, 16.972], ["Al", 1.493, 2.239, 16.957], ["Ru", 0.001, 6.896, 17.605], ["Ru", 0.001, 0.231, 17.593], ["Al", 1.493, 4.894, 18.259], ["Al", 1.493, 11.569, 18.245], ["Ru", 0.001, 9.579, 18.948], ["Ru", 0.001, 2.902, 18.946], ["Al", 1.493, 7.564, 19.603], ["Al", 1.493, 0.888, 19.597], ["Ru", 0.001, 12.228, 20.264], ["Ru", 0.001, 5.558, 20.272], ["Al", 1.493, 10.231, 20.952], ["Al", 1.493, 3.558, 20.951], ["Ru", 0.001, 1.551, 21.604], ["Ru", 0.001, 8.223, 21.606], ["Al", 1.493, 12.888, 22.266], ["Al", 1.493, 6.219, 22.27], ["Ru", 0.001, 4.218, 22.953], ["Ru", 0.001, 10.889, 22.954]], "upper_crystal": {"fills_the_heights_above_A": 23.272, "vectors_A": [[-2.983, 0.0, 0.0], [0.0, -6.6703, 0.0], [0.0, 2.6681, 1.3341]], "atoms_A": [["Ru", 2.984, 1.556, 14.934], ["Al", 1.493, 2.223, 16.935]]}}, "run_times": ["r²SCAN relaxation between two leads, in our DFT code (110 atoms): 31 s on one H200.", "r²SCAN relaxation of a bicrystal and its third vector, in our DFT code (204 atoms): 18 s on one H100.", "r²SCAN relaxation of a bicrystal and its third vector, in our DFT code (204 atoms): 55 s on 32 vCPUs (AMD EPYC).", "r²SCAN relaxation between two leads, in our DFT code, 2 runs (110 to 330 atoms): 137 to 609 s each on 32 vCPUs (AMD EPYC, Intel Xeon).", "r²SCAN transmission in our DFT code (474 atoms): 640 s on one H100.", "PBEsol transmission in our DFT code (474 atoms): 519 s on one H100.", "LAK transmission in our DFT code (474 atoms): 1,287 s on one H100.", "r²SCAN transmission in our DFT code, 2 runs (158 atoms): 1,518 to 1,873 s each on 32 vCPUs (AMD EPYC 9755, Intel Xeon).", "PBEsol transmission in our DFT code, 2 runs (158 atoms): 1,074 to 1,641 s each on 32 vCPUs (AMD EPYC 9755).", "LAK transmission in our DFT code, 2 runs (158 atoms): 971 to 1,070 s each on 32 vCPUs (AMD EPYC).", "r²SCAN relaxation of a bicrystal and its third vector, in our DFT code, 2 runs (68 atoms): 99 to 136 s each on 16 vCPUs (Intel Xeon, Intel Xeon Platinum 8488C)."]}